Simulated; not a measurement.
{"series": "Guests in place of Cu at 0.0 and 4.1 Å in Cu(111)", "what_changes": "the guest", "about": "These values are gathered from the members' own records, and the series may have further members that aren't given here. A pair of members is compared in the methods that have both. The methods disagree on it if two put it in opposite orders, each by more than any stated margin, and it's otherwise too close to tell if one is within that margin. Signs are counted likewise. A percentage is null where the mean size is within the margin. Agreement between methods doesn't show that they're right.", "quantities": [{"quantity": "the formation energy at the inner site, in eV", "methods_and_checks": ["Plane-wave PAW DFT in VASP 6.6.1, with its usual datasets at 450 eV. rev-vdW-DF2 made the structures, from the proposals of the learned potential PET-MAD. RPBE, BEEF-vdW and r²SCAN+rVV10 are single points on those, with all lengths scaled to each one's own lattice. The face is an ideal one, in a small cell with no other defect, and energies are electronic unless they say otherwise. The outer site is that element's outermost, and the inner one the deepest that was calculated on the same sublattice, each with its depth under the face's outermost atoms. B, C, N, O, P, S, the halogens, Ga, As, In and Sb are counted from their hydrides less H2, H from H2, Mn from its free atom, and the rest from their solids. Our check against measurements, mostly quoted ones, had only lone atoms in pure metals, with no halogen and only two on a lattice site. It added the interstitials' zero-point energies. For the deepest H's energy against the enthalpy of solution in the bulk, in 14 cases (H), rev-vdW-DF2 was off by a mean 0.11 eV (24% of their mean size), and by 21% in the changes between them, which met our mark. The first figure is 42% in RPBE, 52% in BEEF-vdW and 23% in r²SCAN+rVV10. For the face's state against the deepest, beside the enthalpy of segregation, in 15 cases (C, S, Si and H), rev-vdW-DF2 was off by a mean 0.29 eV (23% of their mean size), and by 56% in the changes between them, which missed our mark. The first figure is 25% in RPBE, 25% in BEEF-vdW and 30% in r²SCAN+rVV10. Those on a lattice site were off by 0.70 eV (50%) and 0.75 eV (79%), against measurements that we had marked beforehand as weak."], "members": [{"member": "H", "note": "At 0.0 Å the guest lies 1.1 Å off the site, at the side of the vacancy, whose own cost these energies include. At 4.1 Å the guest lies 1.7 Å off the site, at the side of the vacancy, whose own cost these energies include. The state at 0.0 Å isn't the lowest that was found. A structure with the guest over 2.4 Å from the site lies 0.44 eV lower, in rev-vdW-DF2 on the structures' mesh, and such structures weren't sought for themselves. The state at 2.1 Å isn't the lowest that was found. A structure with the guest over 2.4 Å from the site lies 0.62 eV lower, in rev-vdW-DF2 on the structures' mesh, and such structures weren't sought for themselves.", "rev-vdW-DF2": 1.29, "RPBE": 1.29, "BEEF-vdW": 1.37, "r²SCAN+rVV10": 1.33}, {"member": "B"}, {"member": "N", "note": "At 0.0 Å the guest lies 1.0 Å off the site, beside or over the vacancy, rather than in it. At 4.1 Å the guest lies 1.7 Å off the site, beside or over the vacancy, rather than in it.", "rev-vdW-DF2": 3.45, "RPBE": 3.76, "BEEF-vdW": 3.55, "r²SCAN+rVV10": 3.69}, {"member": "O", "note": "At 0.0 Å the guest lies 1.0 Å off the site, beside or over the vacancy, rather than in it. At 4.1 Å the guest lies 0.9 Å off the site, beside or over the vacancy, rather than in it.", "rev-vdW-DF2": 2.54, "RPBE": 2.89, "BEEF-vdW": 2.54, "r²SCAN+rVV10": 2.67}, {"member": "F", "note": "At 0.0 Å the guest lies 2.2 Å off the site, beside or over the vacancy, rather than in it.", "rev-vdW-DF2": 1.81, "RPBE": 2.05, "BEEF-vdW": 1.65, "r²SCAN+rVV10": 1.84}, {"member": "Mg", "rev-vdW-DF2": -0.09, "RPBE": -0.09, "r²SCAN+rVV10": 0.09}, {"member": "Al", "rev-vdW-DF2": -0.7, "RPBE": -0.7}, {"member": "Si"}, {"member": "P", "BEEF-vdW": 0.04, "r²SCAN+rVV10": -0.05}, {"member": "S"}, {"member": "Cl", "rev-vdW-DF2": 2.18, "RPBE": 2.66, "BEEF-vdW": 2.23, "r²SCAN+rVV10": 2.48}, {"member": "Sc", "r²SCAN+rVV10": 0.0}, {"member": "Ti"}, {"member": "Mn", "rev-vdW-DF2": -3.43, "RPBE": -2.96, "BEEF-vdW": -2.98, "r²SCAN+rVV10": -3.36}, {"member": "Co", "note": "The state at 4.1 Å has a moment in r²SCAN+rVV10 that differs from rev-vdW-DF2's by over 0.8 μB, so that method's structure may differ too. ", "rev-vdW-DF2": 0.6, "r²SCAN+rVV10": 0.5}, {"member": "Ni", "rev-vdW-DF2": -0.07, "RPBE": -0.04, "BEEF-vdW": -0.06, "r²SCAN+rVV10": -0.01}, {"member": "Zn"}, {"member": "Ga", "rev-vdW-DF2": -1.85, "RPBE": -1.52, "BEEF-vdW": -1.7, "r²SCAN+rVV10": -1.96}, {"member": "Ge", "rev-vdW-DF2": 0.03, "RPBE": 0.03, "BEEF-vdW": 0.05, "r²SCAN+rVV10": -0.01}, {"member": "As"}, {"member": "Br", "note": "At 0.0 Å the guest lies 2.3 Å off the site, beside or over the vacancy, rather than in it.", "rev-vdW-DF2": 2.2, "RPBE": 2.68, "BEEF-vdW": 2.29, "r²SCAN+rVV10": 2.6}, {"member": "Zr"}, {"member": "Nb", "rev-vdW-DF2": 1.23, "RPBE": 1.17, "BEEF-vdW": 1.24, "r²SCAN+rVV10": 1.38}, {"member": "Mo", "note": "The state at 0.0 Å is 0.03 eV lower with spin in rev-vdW-DF2, with a moment of 2.2 μB. Every method's energy includes that gain, and the structure wasn't relaxed with it.", "rev-vdW-DF2": 1.85, "RPBE": 1.8, "BEEF-vdW": 1.85, "r²SCAN+rVV10": 2.01}, {"member": "Ru", "BEEF-vdW": 0.9, "r²SCAN+rVV10": 1.0}, {"member": "Rh", "rev-vdW-DF2": -0.06, "r²SCAN+rVV10": -0.09}, {"member": "Pd"}, {"member": "Ag"}, {"member": "In", "rev-vdW-DF2": -1.66, "RPBE": -1.28, "BEEF-vdW": -1.6, "r²SCAN+rVV10": -1.61}, {"member": "Sb"}, {"member": "I", "note": "At 0.0 Å the guest lies 1.6 Å off the site, beside or over the vacancy, rather than in it. The state at 2.1 Å isn't the lowest that was found. A structure with one of the film's atoms moved by over 1.5 Å lies 1.76 eV lower, in rev-vdW-DF2 on the structures' mesh, and such structures weren't sought for themselves.", "rev-vdW-DF2": 2.41, "RPBE": 2.86, "BEEF-vdW": 2.47, "r²SCAN+rVV10": 2.9}, {"member": "Hf"}, {"member": "Ta", "rev-vdW-DF2": 1.2, "RPBE": 1.16, "BEEF-vdW": 1.26, "r²SCAN+rVV10": 1.35}, {"member": "W", "rev-vdW-DF2": 2.16, "RPBE": 2.14, "BEEF-vdW": 2.24, "r²SCAN+rVV10": 2.36}, {"member": "Ir"}, {"member": "Pt", "BEEF-vdW": -0.6}]}, {"quantity": "the energy at the outer site over that at the inner, in eV", "methods_and_checks": ["Plane-wave PAW DFT in VASP 6.6.1, with its usual datasets at 450 eV. rev-vdW-DF2 made the structures, from the proposals of the learned potential PET-MAD. RPBE, BEEF-vdW and r²SCAN+rVV10 are single points on those, with all lengths scaled to each one's own lattice. The face is an ideal one, in a small cell with no other defect, and energies are electronic unless they say otherwise. The outer site is that element's outermost, and the inner one the deepest that was calculated on the same sublattice, each with its depth under the face's outermost atoms. B, C, N, O, P, S, the halogens, Ga, As, In and Sb are counted from their hydrides less H2, H from H2, Mn from its free atom, and the rest from their solids. Our check against measurements, mostly quoted ones, had only lone atoms in pure metals, with no halogen and only two on a lattice site. It added the interstitials' zero-point energies. For the deepest H's energy against the enthalpy of solution in the bulk, in 14 cases (H), rev-vdW-DF2 was off by a mean 0.11 eV (24% of their mean size), and by 21% in the changes between them, which met our mark. The first figure is 42% in RPBE, 52% in BEEF-vdW and 23% in r²SCAN+rVV10. For the face's state against the deepest, beside the enthalpy of segregation, in 15 cases (C, S, Si and H), rev-vdW-DF2 was off by a mean 0.29 eV (23% of their mean size), and by 56% in the changes between them, which missed our mark. The first figure is 25% in RPBE, 25% in BEEF-vdW and 30% in r²SCAN+rVV10. Those on a lattice site were off by 0.70 eV (50%) and 0.75 eV (79%), against measurements that we had marked beforehand as weak."], "members": [{"member": "H", "note": "At 0.0 Å the guest lies 1.1 Å off the site, at the side of the vacancy, whose own cost these energies include. At 4.1 Å the guest lies 1.7 Å off the site, at the side of the vacancy, whose own cost these energies include. The state at 0.0 Å isn't the lowest that was found. A structure with the guest over 2.4 Å from the site lies 0.44 eV lower, in rev-vdW-DF2 on the structures' mesh, and such structures weren't sought for themselves. The state at 2.1 Å isn't the lowest that was found. A structure with the guest over 2.4 Å from the site lies 0.62 eV lower, in rev-vdW-DF2 on the structures' mesh, and such structures weren't sought for themselves.", "rev-vdW-DF2": -0.29}, {"member": "B", "r²SCAN+rVV10": -0.34}, {"member": "N", "note": "At 0.0 Å the guest lies 1.0 Å off the site, beside or over the vacancy, rather than in it. At 4.1 Å the guest lies 1.7 Å off the site, beside or over the vacancy, rather than in it.", "RPBE": -0.57, "BEEF-vdW": -0.61}, {"member": "O", "note": "At 0.0 Å the guest lies 1.0 Å off the site, beside or over the vacancy, rather than in it. At 4.1 Å the guest lies 0.9 Å off the site, beside or over the vacancy, rather than in it.", "BEEF-vdW": -0.88, "r²SCAN+rVV10": -1.01}, {"member": "F", "note": "At 0.0 Å the guest lies 2.2 Å off the site, beside or over the vacancy, rather than in it.", "rev-vdW-DF2": -1.51, "RPBE": -1.63, "BEEF-vdW": -1.47, "r²SCAN+rVV10": -1.64}, {"member": "Mg", "rev-vdW-DF2": -0.57, "BEEF-vdW": -0.37, "r²SCAN+rVV10": -0.67}, {"member": "Al", "RPBE": 0.02, "BEEF-vdW": 0.05}, {"member": "Si", "rev-vdW-DF2": -0.29, "r²SCAN+rVV10": -0.41}, {"member": "P", "rev-vdW-DF2": -0.8, "RPBE": -0.78, "r²SCAN+rVV10": -1.01}, {"member": "S", "rev-vdW-DF2": -1.27, "RPBE": -1.25, "BEEF-vdW": -1.21, "r²SCAN+rVV10": -1.53}, {"member": "Sc", "rev-vdW-DF2": -0.46, "RPBE": -0.3, "r²SCAN+rVV10": -0.7}, {"member": "Ti", "RPBE": 0.34, "r²SCAN+rVV10": 0.16}, {"member": "Mn", "rev-vdW-DF2": 0.04, "RPBE": 0.05, "BEEF-vdW": 0.05}, {"member": "Co", "note": "The state at 4.1 Å has a moment in r²SCAN+rVV10 that differs from rev-vdW-DF2's by over 0.8 μB, so that method's structure may differ too. ", "RPBE": 0.29, "r²SCAN+rVV10": 0.34}, {"member": "Ni"}, {"member": "Zn", "RPBE": -0.2}, {"member": "Ga", "RPBE": -0.34, "r²SCAN+rVV10": -0.46}, {"member": "Ge", "rev-vdW-DF2": -0.67, "RPBE": -0.57, "BEEF-vdW": -0.56, "r²SCAN+rVV10": -0.77}, {"member": "As", "rev-vdW-DF2": -1.07, "RPBE": -0.99, "BEEF-vdW": -0.94, "r²SCAN+rVV10": -1.31}, {"member": "Br", "note": "At 0.0 Å the guest lies 2.3 Å off the site, beside or over the vacancy, rather than in it.", "rev-vdW-DF2": -3.04, "RPBE": -3.15, "BEEF-vdW": -3.08, "r²SCAN+rVV10": -3.54}, {"member": "Zr", "RPBE": -0.07, "BEEF-vdW": 0.0, "r²SCAN+rVV10": -0.51}, {"member": "Nb", "RPBE": 0.4}, {"member": "Mo", "note": "The state at 0.0 Å is 0.03 eV lower with spin in rev-vdW-DF2, with a moment of 2.2 μB. Every method's energy includes that gain, and the structure wasn't relaxed with it.", "BEEF-vdW": 0.52, "r²SCAN+rVV10": 0.35}, {"member": "Ru", "RPBE": 0.41, "BEEF-vdW": 0.46, "r²SCAN+rVV10": 0.38}, {"member": "Rh", "r²SCAN+rVV10": 0.2}, {"member": "Pd", "rev-vdW-DF2": -0.06, "RPBE": -0.1, "BEEF-vdW": -0.08}, {"member": "Ag", "RPBE": -0.49, "r²SCAN+rVV10": -0.56}, {"member": "In", "rev-vdW-DF2": -1.16, "BEEF-vdW": -1.01, "r²SCAN+rVV10": -1.29}, {"member": "Sb", "rev-vdW-DF2": -1.69, "RPBE": -1.5, "BEEF-vdW": -1.45, "r²SCAN+rVV10": -1.98}, {"member": "I", "note": "At 0.0 Å the guest lies 1.6 Å off the site, beside or over the vacancy, rather than in it. The state at 2.1 Å isn't the lowest that was found. A structure with one of the film's atoms moved by over 1.5 Å lies 1.76 eV lower, in rev-vdW-DF2 on the structures' mesh, and such structures weren't sought for themselves.", "rev-vdW-DF2": -3.62, "RPBE": -3.49, "BEEF-vdW": -3.47, "r²SCAN+rVV10": -4.21}, {"member": "Hf", "rev-vdW-DF2": -0.01, "RPBE": 0.12, "BEEF-vdW": 0.2}, {"member": "Ta", "RPBE": 0.52}, {"member": "W", "RPBE": 0.63, "BEEF-vdW": 0.69}, {"member": "Ir", "RPBE": 0.3, "BEEF-vdW": 0.35}, {"member": "Pt", "rev-vdW-DF2": -0.01, "RPBE": -0.06, "BEEF-vdW": -0.02}]}]}